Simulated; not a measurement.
{"material": "PbHfO₃/Ba₀.₅Pb₀.₅Sn₀.₅Ti₀.₅O₃ on PbHfO₃(001)", "family": "junctions of perovskite oxides", "design": {"substrate": "PbHfO3", "face": "001", "first": "PbHfO3", "second": "Ba0.5Pb0.5Sn0.5Ti0.5O3"}, "junction": "PbHfO₃/Ba₀.₅Pb₀.₅Sn₀.₅Ti₀.₅O₃ on PbHfO₃(001)", "structure": "perovskite", "substrate": "PbHfO₃", "face": "(001)", "method": {"program": "dft", "version": "0.2.0 for most permittivities and relaxations of superlattices", "settings": "PAW at 520 eV. Each layer is relaxed in r²SCAN as a strained bulk crystal. Its band edges are those of a dielectric-dependent hybrid, which is PBE0 with its share of exact exchange set once to the inverse of the layer's electronic permittivity in r²SCAN. r²SCAN adds the shifts from a finer k-mesh and from spin–orbit coupling. The potentials at the atoms of an r²SCAN superlattice line up the two layers, whose middles are held while the interfaces relax, and the barriers are the mean of its two interfaces'."}, "check_against_measurements": {"summary": "The barrier for holes was compared with five measured junctions (Schafranek et al., 2011; Treske et al., 2015; Baniecki et al., 2017; Kim et al., 2019; Hoffmann et al., 2026), which are too few for a verdict. Two of the five are photoemission values that their authors think 0.3 and 0.4 eV too small, and two more junctions were left out since laboratories disagree. Its mean error was 0.58 eV in a value, more than the measured values' mean size of 0.34 eV, and 0.43 eV in a change between two junctions, which beats predicting no change (0.73 eV) only through one of the five. Two barriers calculated as 1.1 eV were measured as 0.16 and 0.30 eV, and one calculated as −0.54 eV as 0.15 eV. HSE06, which hadn't been chosen beforehand, did better on the same five, with 0.37 eV in a value and 0.16 eV in a change. The barrier for electrons did worse than predicting no change, with a mean error of 1.2 eV on six junctions, whose values were derived from valence offsets and gaps, or from tunnelling fits that their authors call underestimates (Kim et al., 2017 and 2019; Cho et al., 2021). Alloys and the gaps are unchecked.", "properties": {"barrier for holes": {"bar": "missed, with too few cases, an error in a change of 0.43 eV, against a bar of 0.35 and 0.73 for predicting no change, and an error in a value of 0.58 eV, against a bar of 0.17", "least_change_taken_as_resolved": "0.75 eV"}}, "failed": {"barrier for electrons": "an error in a change of 0.83 eV, against a bar of 0.13 and 0.27 for predicting no change"}}, "warnings": "An alloy is one small ordered cell, the interfaces are undoped, and the atoms don't vibrate. Whether a layer could be grown, or would relax its strain, separate or take another structure, is untested. Each bulk layer keeps a centre of inversion, so a ferroelectric is calculated unpolarised. The superlattice's free planes can polarise. In five junctions with a titanate, barring their moves in the plane changed the r²SCAN line-up by up to 0.05 eV. Relaxed in the DFT code's r²SCAN, eleven alloys' lattice constants lay from 0.1% below to 0.8% above the interpolated ones, so an alloy's strains can be out by that much. Two B cations in equal amounts are in rock-salt order, whose gap may be far from a random alloy's. The layers share an AO plane at one interface and a BO₂ plane at the other, and the barriers are the mean of the two. Those planes leave no charge even where the cations' valences differ, so any electron gas is left out.", "definitions": "The barrier for electrons is the second layer's conduction edge less the first's, and that for holes is the first's valence edge less the second's. Of the four methods, the last is the result, and the only one that the check against measurements speaks of. The substrate only sets the lattice in the plane. Strain is positive under tension, against a lattice that in an alloy is interpolated linearly between calculated ones.", "barriers_from_the_first_layer_into_the_second_eV": {"r²SCAN": {"electrons": -0.61, "holes": 0.578}, "HSE06": {"electrons": -0.365, "holes": 0.66}, "dielectric-dependent hybrid": {"electrons": -0.381, "holes": 0.671}, "that hybrid with spin–orbit coupling": {"electrons": -0.093, "holes": 0.656}}, "calculated_alignment": "between straddling and staggered, as one barrier is under 0.1 eV", "layers": [{"material": "PbHfO₃", "is_an_ordered_model_of_an_alloy": false, "strains_along_the_cell_vectors_in_the_plane_percent": [0.0, 0.0], "principal_strains_in_the_plane_percent": [0.0, 0.0], "strain_along_the_growth_percent": -0.1, "mean_bonds_A": {"Hf–O": 2.089}, "mean_B_O_B_angles_degrees": {"in the plane": 159.4, "across the plane": 159.1}, "electronic_permittivity_r2scan": 5.77, "share_of_exact_exchange": 0.173, "orbitals_of_the_edges_r2scan": {"valence": {"O 2p": 0.765, "Pb 6s": 0.226}, "conduction": {"O 2s": 0.151, "O 2p": 0.065, "Hf 5s": 0.009, "Hf 6s": 0.007, "Hf 5d": 0.074, "Pb 6p": 0.692}}, "gap_eV": {"r²SCAN": 3.124, "HSE06": 3.696, "dielectric-dependent hybrid": 3.843, "that hybrid with spin–orbit coupling": 3.484}, "structure_before_relaxing_A": {"symbols": ["O", "O", "O", "O", "O", "O", "O", "O", "O", "O", "O", "O", "Hf", "Hf", "Hf", "Hf", "Pb", "Pb", "Pb", "Pb"], "cell": [[5.814, 0.0, 0.0], [0.0, 5.814, 0.0], [0.0, 0.0, 8.222]], "positions": [[1.30815, 1.59885, -0.205556], [4.21515, 1.30815, 0.205556], [1.59885, 4.50585, -0.205556], [4.50585, 4.21515, 0.205556], [0.290692, 0.0, 2.0555], [2.616308, 2.907, 2.0555], [1.30815, 1.59885, 4.316556], [4.21515, 1.30815, 3.905444], [1.59885, 4.50585, 4.316556], [4.50585, 4.21515, 3.905444], [-0.290692, 0.0, 6.1665], [3.197692, 2.907, 6.1665], [0.0, 0.0, 0.0], [2.907, 2.907, 0.0], [0.0, 0.0, 4.111], [2.907, 2.907, 4.111], [2.907, 0.0, 2.0555], [0.0, 2.907, 2.0555], [2.907, 0.0, 6.1665], [0.0, 2.907, 6.1665]]}, "structure_after_relaxing_A": {"symbols": ["O", "O", "O", "O", "O", "O", "O", "O", "O", "O", "O", "O", "Hf", "Hf", "Hf", "Hf", "Pb", "Pb", "Pb", "Pb"], "cell": [[5.814, 0.0, 0.0], [0.0, 5.814, 0.0], [0.0, 0.0, 8.213996]], "positions": [[1.283316, 1.622323, 7.927614], [4.190316, 1.284677, 0.286381], [1.623684, 4.529323, 7.927614], [4.530684, 4.191677, 0.286381], [0.377226, 0.03562, 2.053499], [2.529774, 2.94262, 2.053499], [1.283316, 1.622323, 4.393379], [4.190316, 1.284677, 3.820616], [1.623684, 4.529323, 4.393379], [4.530684, 4.191677, 3.820616], [5.436774, -0.03562, 6.160497], [3.284226, 2.87138, 6.160497], [0.0, -0.0, 0.0], [2.907, 2.907, 0.0], [0.0, -0.0, 4.106998], [2.907, 2.907, 4.106998], [2.946276, -0.061024, 2.053499], [-0.039276, 2.845976, 2.053499], [2.867724, 0.061024, 6.160497], [0.039276, 2.968024, 6.160497]]}}, {"material": "Ba₀.₅Pb₀.₅Sn₀.₅Ti₀.₅O₃", "is_an_ordered_model_of_an_alloy": true, "strains_along_the_cell_vectors_in_the_plane_percent": [1.93, 1.93], "principal_strains_in_the_plane_percent": [1.93, 1.93], "strain_along_the_growth_percent": -1.16, "mean_bonds_A": {"Sn–O": 2.081, "Ti–O": 1.989}, "mean_B_O_B_angles_degrees": {"in the plane": 179.1, "across the plane": 176.8}, "electronic_permittivity_r2scan": 5.56, "share_of_exact_exchange": 0.18, "orbitals_of_the_edges_r2scan": {"valence": {"O 2p": 0.748, "Sn 5p": 0.005, "Pb 6s": 0.238, "Pb 6p": 0.006}, "conduction": {"O 2s": 0.045, "O 2p": 0.039, "Sn 5s": 0.023, "Ti 3d": 0.766, "Pb 6p": 0.122}}, "gap_eV": {"r²SCAN": 3.092, "HSE06": 3.99, "dielectric-dependent hybrid": 4.134, "that hybrid with spin–orbit coupling": 4.046}, "structure_before_relaxing_A": {"symbols": ["O", "O", "O", "O", "O", "O", "O", "O", "O", "O", "O", "O", "Sn", "Ti", "Ti", "Sn", "Ba", "Pb", "Ba", "Pb"], "cell": [[5.814, 0.0, 0.0], [0.0, 5.814, 0.0], [0.0, 0.0, 7.974086]], "positions": [[1.30815, 1.59885, -0.199369], [4.21515, 1.30815, 0.199369], [1.59885, 4.50585, -0.199369], [4.50585, 4.21515, 0.199369], [0.290676, 0.0, 1.993521], [2.616324, 2.907, 1.993521], [1.30815, 1.59885, 4.186412], [4.21515, 1.30815, 3.787674], [1.59885, 4.50585, 4.186412], [4.50585, 4.21515, 3.787674], [-0.290676, 0.0, 5.980564], [3.197676, 2.907, 5.980564], [0.0, 0.0, 0.0], [2.907, 2.907, 0.0], [0.0, 0.0, 3.987043], [2.907, 2.907, 3.987043], [2.907, 0.0, 1.993521], [0.0, 2.907, 1.993521], [2.907, 0.0, 5.980564], [0.0, 2.907, 5.980564]]}, "structure_after_relaxing_A": {"symbols": ["O", "O", "O", "O", "O", "O", "O", "O", "O", "O", "O", "O", "Sn", "Ti", "Ti", "Sn", "Ba", "Pb", "Ba", "Pb"], "cell": [[5.814, 0.0, 0.0], [0.0, 5.814, 0.0], [0.034163, -0.03448, 7.972555]], "positions": [[1.518313, 1.452723, 7.968146], [4.340072, 1.495311, -0.022723], [1.508091, 4.284209, 7.995278], [4.329849, 4.326797, 0.004409], [0.007419, -0.064838, 2.042517], [2.858864, 2.89654, 1.943765], [1.436919, 1.405546, 3.983165], [4.419464, 1.415891, 4.008968], [1.428698, 4.36363, 3.963587], [4.411243, 4.373975, 3.98939], [5.840744, 0.030358, 5.930038], [2.989299, 2.88298, 6.02879], [0.0, 0.0, 0.0], [2.907, 2.907, 0.0], [0.017081, -0.01724, 3.986277], [2.924081, 2.88976, 3.986277], [2.932006, 0.008013, 1.993146], [0.1339, 3.024753, 1.993168], [2.916156, -0.042493, 5.979409], [-0.099738, 2.754767, 5.979387]]}}], "superlattice": {"thicknesses_A": {"Ba₀.₅Pb₀.₅Sn₀.₅Ti₀.₅O₃": 21.9, "PbHfO₃": 26.7}, "atoms_held": [1, 3, 6, 8, 11, 14, 17, 20, 23, 26, 29, 31, 34, 36, 39, 42, 45, 48, 51, 53, 56, 59, 63, 66, 70, 73, 76, 79, 82, 85, 89, 92, 95, 98, 102, 105, 108, 111, 115, 118], "structure_before_relaxing_A": {"symbols": ["O", "O", "O", "O", "O", "O", "O", "O", "O", "O", "O", "O", "O", "O", "O", "O", "O", "O", "O", "O", "O", "O", "O", "O", "O", "O", "O", "O", "O", "O", "O", "O", "O", "Sn", "Sn", "Sn", "Ti", "Ti", "Ti", "Ti", "Ti", "Sn", "Sn", "Sn", "Ba", "Ba", "Ba", "Pb", "Pb", "Pb", "Ba", "Ba", "Pb", "Pb", "Pb", "O", "O", "O", "O", "O", "O", "O", "O", "O", "O", "O", "O", "O", "O", "O", "O", "O", "O", "O", "O", "O", "O", "O", "O", "O", "O", "O", "O", "O", "O", "O", "O", "O", "O", "O", "O", "O", "O", "O", "Hf", "Hf", "Hf", "Hf", "Hf", "Hf", "Hf", "Hf", "Hf", "Hf", "Hf", "Hf", "Hf", "Pb", "Pb", "Pb", "Pb", "Pb", "Pb", "Pb", "Pb", "Pb", "Pb", "Pb", "Pb", "Pb"], "cell": [[5.814, 0.0, 0.0], [0.0, 5.814, 0.0], [0.093948, -0.09482, 48.620013]], "positions": [[1.578099, 1.392383, 48.615604], [1.518313, 1.452723, 7.968146], [1.552476, 1.418243, 15.940701], [4.374235, 1.460831, 7.949832], [4.408398, 1.426351, 15.922387], [1.473928, 4.318689, 0.022723], [1.508091, 4.284209, 7.995278], [1.542254, 4.249729, 15.967833], [4.364012, 4.292317, 7.976964], [4.398175, 4.257837, 15.949519], [0.007419, 5.749162, 2.042517], [0.041582, 5.714682, 10.015072], [0.075745, 5.680202, 17.987627], [2.858864, 2.89654, 1.943765], [2.893027, 2.86206, 9.91632], [2.92719, 2.82758, 17.888875], [1.436919, 1.405546, 3.983165], [1.471082, 1.371066, 11.95572], [1.505245, 1.336586, 19.928275], [4.419464, 1.415891, 4.008968], [4.453627, 1.381411, 11.981523], [4.48779, 1.346931, 19.954078], [1.428698, 4.36363, 3.963587], [1.462861, 4.32915, 11.936142], [1.497024, 4.29467, 19.908697], [4.411243, 4.373975, 3.98939], [4.445406, 4.339495, 11.961945], [4.479569, 4.305015, 19.9345], [0.026744, 0.030358, 5.930038], [0.060907, -0.004122, 13.902593], [2.989299, 2.88298, 6.02879], [3.023462, 2.8485, 14.001345], [3.057625, 2.81402, 21.9739], [0.0, -0.0, 0.0], [0.034163, 5.77952, 7.972555], [0.068326, 5.74504, 15.94511], [2.941163, 2.87252, 7.972555], [2.975326, 2.83804, 15.94511], [0.017081, 5.79676, 3.986277], [0.051244, 5.76228, 11.958832], [0.085407, 5.7278, 19.931387], [2.924081, 2.88976, 3.986277], [2.958244, 2.85528, 11.958832], [2.992407, 2.8208, 19.931387], [2.932006, 0.008013, 1.993146], [2.966169, 5.787533, 9.965701], [3.000332, 5.753053, 17.938256], [0.1339, 3.024753, 1.993168], [0.168063, 2.990273, 9.965723], [0.202226, 2.955793, 17.938278], [2.916156, 5.771507, 5.979409], [2.950319, 5.737027, 13.951964], [5.714262, 2.754767, 5.979387], [5.748425, 2.720287, 13.951942], [5.782588, 2.685807, 21.924497], [1.377264, 1.527503, 23.691643], [1.377264, 1.527503, 31.905639], [1.377264, 1.527503, 40.119635], [4.284264, 1.189857, 24.264406], [4.284264, 1.189857, 32.478402], [4.284264, 1.189857, 40.692398], [4.190316, 1.284677, 0.286381], [1.717632, 4.434503, 23.691643], [1.717632, 4.434503, 31.905639], [1.717632, 4.434503, 40.119635], [4.624632, 4.096857, 24.264406], [4.624632, 4.096857, 32.478402], [4.624632, 4.096857, 40.692398], [4.530684, 4.191677, 0.286381], [0.471174, 5.7548, 26.031524], [0.471174, -0.0592, 34.24552], [0.471174, -0.0592, 42.459516], [2.623722, 2.8478, 26.031524], [2.623722, 2.8478, 34.24552], [2.623722, 2.8478, 42.459516], [1.377264, 1.527503, 28.371404], [1.377264, 1.527503, 36.5854], [1.377264, 1.527503, 44.799396], [4.284264, 1.189857, 27.798641], [4.284264, 1.189857, 36.012637], [4.284264, 1.189857, 44.226633], [1.717632, 4.434503, 28.371404], [1.717632, 4.434503, 36.5854], [1.717632, 4.434503, 44.799396], [4.624632, 4.096857, 27.798641], [4.624632, 4.096857, 36.012637], [4.624632, 4.096857, 44.226633], [5.530722, 5.68356, 21.924526], [5.530722, 5.68356, 30.138522], [5.530722, 5.68356, 38.352518], [5.530722, 5.68356, 46.566514], [3.378174, 2.77656, 30.138522], [3.378174, 2.77656, 38.352518], [3.378174, 2.77656, 46.566514], [0.093948, 5.71918, 23.978025], [0.093948, 5.71918, 32.192021], [0.093948, 5.71918, 40.406017], [3.000948, 2.81218, 23.978025], [3.000948, 2.81218, 32.192021], [3.000948, 2.81218, 40.406017], [2.907, 2.907, 0.0], [0.093948, 5.71918, 28.085023], [0.093948, 5.71918, 36.299019], [0.093948, 5.71918, 44.513015], [3.000948, 2.81218, 28.085023], [3.000948, 2.81218, 36.299019], [3.000948, 2.81218, 44.513015], [3.040224, 5.658156, 26.031524], [3.040224, 5.658156, 34.24552], [3.040224, 5.658156, 42.459516], [0.054672, 2.751156, 26.031524], [5.868672, 2.751156, 34.24552], [5.868672, 2.751156, 42.459516], [2.961672, -0.033796, 21.924526], [2.961672, -0.033796, 30.138522], [2.961672, -0.033796, 38.352518], [2.961672, -0.033796, 46.566514], [0.133224, 2.873204, 30.138522], [0.133224, 2.873204, 38.352518], [0.133224, 2.873204, 46.566514]]}, "structure_after_relaxing_A": {"symbols": ["O", "O", "O", "O", "O", "O", "O", "O", "O", "O", "O", "O", "O", "O", "O", "O", "O", "O", "O", "O", "O", "O", "O", "O", "O", "O", "O", "O", "O", "O", "O", "O", "O", "Sn", "Sn", "Sn", "Ti", "Ti", "Ti", "Ti", "Ti", "Sn", "Sn", "Sn", "Ba", "Ba", "Ba", "Pb", "Pb", "Pb", "Ba", "Ba", "Pb", "Pb", "Pb", "O", "O", "O", "O", "O", "O", "O", "O", "O", "O", "O", "O", "O", "O", "O", "O", "O", "O", "O", "O", "O", "O", "O", "O", "O", "O", "O", "O", "O", "O", "O", "O", "O", "O", "O", "O", "O", "O", "O", "Hf", "Hf", "Hf", "Hf", "Hf", "Hf", "Hf", "Hf", "Hf", "Hf", "Hf", "Hf", "Hf", "Pb", "Pb", "Pb", "Pb", "Pb", "Pb", "Pb", "Pb", "Pb", "Pb", "Pb", "Pb", "Pb"], "cell": [[5.814, 0.0, 0.0], [0.0, 5.814, 0.0], [0.093948, -0.09482, 48.620013]], "positions": [[1.518841, 1.358618, 48.415744], [1.518313, 1.452723, 7.968146], [1.593555, 1.401455, 15.914067], [4.374235, 1.460831, 7.949832], [4.44643, 1.434462, 15.916476], [1.557659, 4.434693, -0.135664], [1.508091, 4.284209, 7.995278], [1.592776, 4.262839, 15.919418], [4.364012, 4.292317, 7.976964], [4.458057, 4.247207, 15.996818], [0.10441, 5.689673, 2.060969], [0.041582, 5.714682, 10.015072], [0.147584, 5.638622, 17.983813], [2.850947, 2.813828, 2.006099], [2.893027, 2.86206, 9.91632], [3.045767, 2.811201, 17.885766], [1.456016, 1.321282, 4.070263], [1.471082, 1.371066, 11.95572], [1.495311, 1.310421, 20.010044], [4.402997, 1.322167, 4.005259], [4.453627, 1.381411, 11.981523], [4.45473, 1.292327, 19.844577], [1.407771, 4.285889, 4.031571], [1.462861, 4.32915, 11.936142], [1.600201, 4.33951, 20.06975], [4.428648, 4.260478, 3.931133], [4.445406, 4.339495, 11.961945], [4.566548, 4.198787, 19.816112], [-0.003532, -0.203767, 5.935887], [0.060907, -0.004122, 13.902593], [2.964439, 2.888163, 6.03926], [3.023462, 2.8485, 14.001345], [3.262974, 2.866041, 21.926933], [0.005093, 0.007821, -0.050915], [0.034163, 5.77952, 7.972555], [0.055703, 5.759595, 15.947154], [2.941163, 2.87252, 7.972555], [2.847884, 2.825302, 15.931408], [0.041638, 5.923343, 3.989148], [0.051244, 5.76228, 11.958832], [0.008727, 5.865853, 19.933879], [2.898596, 2.867601, 4.012554], [2.958244, 2.85528, 11.958832], [2.940353, 2.816043, 19.938813], [2.922456, -0.032319, 1.990083], [2.966169, 5.787533, 9.965701], [2.934165, 5.733815, 17.959681], [-0.068017, 3.206055, 2.113795], [0.168063, 2.990273, 9.965723], [-0.218767, 3.039116, 17.872072], [2.937585, 5.790622, 6.008188], [2.950319, 5.737027, 13.951964], [5.795722, 3.127593, 5.967193], [5.748425, 2.720287, 13.951942], [5.735873, 3.115842, 21.809267], [1.402462, 1.477273, 23.791247], [1.377264, 1.527503, 31.905639], [1.401932, 1.505971, 40.126035], [4.278663, 1.211712, 24.217886], [4.284264, 1.189857, 32.478402], [4.308761, 1.202232, 40.663495], [4.304243, 1.339212, -0.003663], [1.727415, 4.464792, 23.77673], [1.717632, 4.434503, 31.905639], [1.728537, 4.431361, 40.119388], [4.643672, 4.072648, 24.12523], [4.624632, 4.096857, 32.478402], [4.639878, 4.085252, 40.657959], [4.498001, 4.237339, 0.175326], [0.408354, 5.575309, 26.020509], [0.471174, -0.0592, 34.24552], [0.461526, -0.195196, 42.44498], [2.701733, 2.997087, 26.0295], [2.623722, 2.8478, 34.24552], [2.696534, 2.94167, 42.446155], [1.372706, 1.524033, 28.312002], [1.377264, 1.527503, 36.5854], [1.368715, 1.529772, 44.720698], [4.273579, 1.199527, 27.844398], [4.284264, 1.189857, 36.012637], [4.267548, 1.137114, 44.340585], [1.727198, 4.46049, 28.349289], [1.717632, 4.434503, 36.5854], [1.816284, 4.49167, 44.670743], [4.645154, 4.072449, 27.837636], [4.624632, 4.096857, 36.012637], [4.704986, 4.016624, 44.258157], [5.803759, 5.613184, 21.864325], [5.55585, 5.610032, 30.135062], [5.530722, 5.68356, 38.352518], [5.672701, 5.467861, 46.536053], [3.368936, 2.879887, 30.138766], [3.378174, 2.77656, 38.352518], [3.318293, 2.988617, 46.531204], [0.028655, 5.777353, 23.981224], [0.093948, 5.71918, 32.192021], [0.07941, 5.735204, 40.38837], [2.942692, 2.779156, 23.978212], [3.000948, 2.81218, 32.192021], [3.010075, 2.789172, 40.382797], [2.908372, 2.843841, -0.050531], [0.047633, 5.757324, 28.088902], [0.093948, 5.71918, 36.299019], [0.105019, 5.729904, 44.484779], [2.98576, 2.790927, 28.094418], [3.000948, 2.81218, 36.299019], [2.979193, 2.75363, 44.484067], [2.870952, 5.546884, 25.994515], [3.040224, 5.658156, 34.24552], [2.944635, 5.518843, 42.469539], [-0.019409, 2.944968, 26.003251], [5.868672, 2.751156, 34.24552], [5.840699, 2.874417, 42.435956], [2.680734, -0.151316, 21.904996], [2.918816, -0.122537, 30.122339], [2.961672, -0.033796, 38.352518], [2.964083, -0.228122, 46.536097], [0.086752, 2.944624, 30.117554], [0.133224, 2.873204, 38.352518], [-0.024194, 2.969898, 46.594193]]}}, "run_times": ["r²SCAN relaxation of a strained layer in the DFT code, 4 runs (20 atoms): 68 to 375 s each on 16 vCPUs (AMD EPYC, Intel Xeon).", "r²SCAN bands and permittivity of a strained layer in the DFT code, 2 runs (20 atoms): 128 to 204 s each on 16 vCPUs (Intel Xeon).", "r²SCAN, HSE06, dielectric-dependent hybrid and spin–orbit levels of a strained layer in the DFT code, 2 runs (20 atoms): 195 to 486 s each on 16 vCPUs (AMD EPYC, Intel Xeon).", "r²SCAN relaxation of the superlattice (120 atoms): 1,181 s on 16 vCPUs (Intel Xeon)."]}